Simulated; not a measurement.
{"formula": "Ta3Se8Br6", "space_group": "P-1", "property": "band gap", "method": {"name": "HSE06, without phonons or spin–orbit coupling, but for the values that name the coupling", "program": "dft", "known_error": "In our tests HSE06 closed several narrow gaps, of up to 0.3 eV, and an optical one of 0.75 eV. A zero can also be false where the real crystal has a lower symmetry."}, "notes": ["The calculation keeps the crystal's symmetry, so it could miss a gap that needs orbitals or charges to order, or atoms to pair."], "caution": "The crystal's structure or ground state is in some doubt; see the notes after the results.", "structure": {"cell": {"a": 7.203, "b": 11.216, "c": 12.872, "alpha": 70.66, "beta": 77.44, "gamma": 81.66}, "sites": [["Ta", "2i", 0.0015, 0.4987, 0.1258], ["Ta", "2i", 0.0013, 0.4985, 0.377], ["Ta", "2i", 0.4059, 0.0013, 0.7428], ["Se", "2i", 0.0084, 0.7011, 0.4395], ["Se", "2i", 0.0731, 0.3012, 0.0474], ["Se", "2i", 0.2251, 0.6179, 0.1824], ["Se", "2i", 0.2279, 0.6193, 0.6962], ["Se", "2i", 0.2608, 0.3941, 0.7419], ["Se", "2i", 0.2708, 0.3935, 0.256], ["Se", "2i", 0.2795, 0.5552, 0.4506], ["Se", "2i", 0.2934, 0.4571, 0.9757], ["Br", "2i", 0.1218, 0.106, 0.8433], ["Br", "2i", 0.181, 0.9261, 0.6563], ["Br", "2i", 0.3063, 0.1007, 0.3543], ["Br", "2i", 0.3689, 0.7976, 0.9037], ["Br", "2i", 0.3844, 0.9219, 0.1668], ["Br", "2i", 0.4373, 0.1952, 0.5717]], "relaxed_in": "r²SCAN+rVV10", "starting_structure": "a calculated one from the Materials Project"}, "values": {"band_gap_eV": 0.0, "band_gap_with_spin_orbit_eV": 0.0}, "ground_state": {"method": "r²SCAN+rVV10", "program": "dft", "energy_above_hull_meV_per_atom": 0, "band_gap_eV": 0.0, "band_gap_with_spin_orbit_eV": 0.0, "magnetic_order": "none"}, "notes_on_the_results": {"notes": ["The valence and conduction bands overlap, by at least 0.15 eV.", "When HSE06 is made self-consistent with spin–orbit coupling, any gap is still under 0.05 eV.", "The remaining notes are on the crystal's structure and ground state.", "The ground state's bands, in r²SCAN+rVV10, touch or overlap only slightly, and that functional can close a real gap."]}, "run_times": {"this_property": ["HSE06 single point with band energies, 2 runs (34 atoms, bands at 6 k-points): 60 s (6 k-points) and 70 s (12 k-points) on 32 vCPUs (AMD EPYC).", "HSE06 single point, 2 runs (34 atoms): 35 s (6 k-points) and 47 s (12 k-points) on 32 vCPUs (AMD EPYC).", "HSE06+SOC single point with band energies (34 atoms, 12 k-points, bands at 2 k-points): 40 min on 8 vCPUs (Intel Xeon).", "Together these used 7.2 vCPU-hours."]}}